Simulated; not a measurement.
{"material": "A free film of tetragonal (P4₂/nmc) ZrO2 with (001) faces, 2 layers of cations thick, at its crystal's own lattice, with 2 × (O replaced by 2 F) on each face of the cell", "series": ["A free film of tetragonal (P4₂/nmc) ZrO2 with (001) faces, 2 layers of cations thick, at its crystal's own lattice, with both faces ended alike. What changes is the ending.", "A free film of tetragonal (P4₂/nmc) ZrO2 with (001) faces, at its crystal's own lattice, with 2 × (O replaced by 2 F) on each face of the cell. What changes is the thickness.", "A free film of a compound in the phase tetragonal (P4₂/nmc) with (001) faces, 2 layers of cations thick, at its crystal's own lattice, with 2 × (O replaced by 2 F) on each face of the cell. What changes is the compound.", "A free film of ZrO2 with faces that come from the fluorite cube's {100}, 2 layers of cations thick, at its crystal's own lattice, with 2 × (O replaced by 2 F) on each face of the cell. What changes is the phase and its face."], "method": "Plane-wave PAW DFT in VASP 6.6.1, with static nuclei and a 600 eV cutoff, on a neutral periodic film of Zr4F8O4 with 14 Å of vacuum and a dipole correction. It was cut from the crystal's r²SCAN+rVV10 structure (indexed on a cell of 3.595, 3.595 and 5.204 Å at 90.0°, 90.0° and 90.0°), with a face of 5.084 × 5.084 Å at 90.0°. Energies are on a 2×2 k-mesh that is shifted off Γ. Levels are on a 2×2 one with Γ, which can miss a band's edge, and so are HSE06's energies, as differences from r²SCAN+rVV10's. One-shot HSE06 is HSE06's energy and levels on r²SCAN+rVV10's orbitals, without self-consistency. There is no vibrational energy, substrate or electrode. The learned potential PET-MAD, with an electrostatic term of ours, relaxed 518 arrangements of a face on 1 cut of the crystal, with the inside held, and then 35 whole films. With its steps, r²SCAN+rVV10 relaxed 3 structures, and this is the lowest. The others ended +0.05 and +0.06 eV from it. One that only DFT keeps may have little or no barrier against leaving its phase. No larger cell was searched, and no other phase unless the film fell into it. Every atom was free, with no symmetry. The other functionals' values are single points on that structure and on its crystal's. By our own marks, a film keeps its phase if at most a twentieth of its middle layers' bonds break, as few are new, and as vectors they lie within 0.3 Å of the crystal's on average, and keep 40% of the differences between their lengths. A bond that moves by over 1.2 Å counts as broken.", "known_errors": ["We have no measured energy for this sort of ending.", "The crystals' ionisation energies in HSE06, one-shot or self-consistent, against 9 from photoemission on oxides and GaN: 7% off on average (our mark is 10%), and 3 are too large in size; the changes between them are 71% off (mark 50%), and 24 of 27 go the right way. This missed our marks.", "A search with twice the effort, from another seed, found a lower form, by over 0.02 J/m², in 3 of 34 films with an ending or moved ions that keep their phase. The largest gain was 0.09 J/m², or 8% of their mean surface energy.", "The records give the forms so found, but a film with no such start may have missed as much.", "In PBEsol, Quantum ESPRESSO's energies for each area differ from VASP's by 1.1% on average, in 82 of our bare films.", "On average over the 319 of our bare ZrO2 films that had both, one-shot HSE06 differs from self-consistent HSE06 by 0.2% in the energy for each area, +0.05 eV (+0.6%) in the ionisation energy and +0.12 eV (+2.4%) in the gap."], "doubts": ["Some of these results are doubtful; see the notes after them."], "thickness_at_the_crystal's_density_nm": 0.52, "r²SCAN+rVV10_phase": "Of the 16 bonds that its middle has as cut, it has broken 4, and it has made 0 new. As vectors they lie 0.74 Å from the crystal's, and have 0% of the differences between their lengths. The coordination there is 6.9. So it has left its phase, as it was cut.", "energies": {"about": "The film's energy over that of its crystal and the gases, for the area of its two faces, so it's their mean. The cell takes up 8 HF and gives off 4 H2O, as free molecules at 0 K.", "excess_energy_J_per_m2": {"r²SCAN+rVV10": -1.356, "r²SCAN": -1.473, "PBEsol": -1.23, "LDA": -1.415, "one-shot HSE06": -1.322, "HSE06": -1.326}, "the_compound's_usual_phase": "monoclinic (P2₁/c)", "the_film's_energy_over_that_phase's_crystal_and_the_gases_meV_per_cation": {"r²SCAN+rVV10": -1032.8, "r²SCAN": -1108.1, "PBEsol": -913.0, "LDA": -1086.2, "one-shot HSE06": -969.8, "HSE06": -973.7}, "its_own_crystal's_part_of_that_meV_per_cation": {"r²SCAN+rVV10": 60.9, "r²SCAN": 79.8, "PBEsol": 78.7, "LDA": 54.7, "one-shot HSE06": 96.6, "HSE06": 95.3}, "coverage": "7.74 × (O replaced by 2 F) per nm²", "energy_of_the_change_from_the_bare_film_eV": {"for": "each (O replaced by 2 F)", "r²SCAN+rVV10": -2.325, "r²SCAN": -2.228, "PBEsol": -1.998, "LDA": -2.378, "one-shot HSE06": -2.003, "HSE06": -2.008, "methods_agree_on_the_sign": "yes"}}, "r²SCAN+rVV10_stress": {"about": "The film's stress beyond its crystal's, as the mean of its two faces. It's positive where a face would shrink, and x is along the cell's first axis.", "excess_stress_N_per_m": {"xx": -2.22, "yy": 0.48, "xy": -0.01}}, "levels_eV": {"the_top's_vacuum_over_the_bottom's": {"r²SCAN+rVV10": 0.0, "r²SCAN": 0.0, "PBEsol": 0.0, "LDA": 0.0, "HSE06": 0.0}, "about_the_edges": "Against the vacuum beside each face. The film's own edges are its last filled and first empty levels, wherever in the film they lie.", "the_film's_own_edges": {"r²SCAN+rVV10": {"top": {"ionisation_energy": 8.12, "electron_affinity": 3.39}, "bottom": {"ionisation_energy": 8.12, "electron_affinity": 3.39}, "gap": 4.73}, "one-shot HSE06": {"top": {"ionisation_energy": 8.9, "electron_affinity": 2.87}, "bottom": {"ionisation_energy": 8.9, "electron_affinity": 2.87}, "gap": 6.03}, "HSE06": {"top": {"ionisation_energy": 8.94, "electron_affinity": 3.0}, "bottom": {"ionisation_energy": 8.94, "electron_affinity": 3.0}, "gap": 5.94}}}, "r²SCAN+rVV10_structure": {"about": "Coordinations are Hoppe's effective ones, with their weighted bond lengths. An anion's charge is Bader's, with its hydrogens'. A face's anions are those down to 1.2 Å under its outer layer of cations.", "space_group_within_0.05_A": "Pca2_1", "its_cut_leaves_two_like_faces": true, "the_crystal": {"coordination": 6.7, "bond_A": 2.156, "bader_charge_e": 2.69, "anions": ["8 O on 4 cations at 2.23 Å, -1.34 e"]}, "layers_of_cations_from_the_top": {"coordination": [6.9, 6.9], "bond_A": [2.105, 2.105], "bader_charge_e": [2.8, 2.8]}, "spacings_between_them_A": [2.707], "their_changes_from_the_crystal's_percent": [4.1], "each_face's_anions_and_any_foreign_ones_inside": {"top": ["4 F on 2 cations at 2.11 Å, -0.74 e", "2 O on 3 cations at 2.10 Å, -1.31 e"], "bottom": ["4 F on 2 cations at 2.11 Å, -0.74 e", "2 O on 3 cations at 2.10 Å, -1.31 e"]}, "cell_A": [[5.084, 0.0, 0.0], [0.0, 5.084, 0.0], [0.0, 0.0, 19.0]], "fractional_positions": {"F": "0.7042 0.1601 0.6320; 0.8382 0.6601 0.6320; 0.2206 0.2609 0.6185; 0.3216 0.7608 0.6185; 0.8214 0.7607 0.3815; 0.7205 0.2607 0.3815; 0.2040 0.1599 0.3680; 0.3380 0.6600 0.3680", "Zr": "0.5436 0.4595 0.5712; 0.9987 0.9595 0.5712; 0.4986 0.9595 0.4288; 0.0435 0.4594 0.4287", "O": "0.6742 0.7904 0.5138; 0.8678 0.2903 0.5137; 0.3678 0.2903 0.4862; 0.1742 0.7903 0.4862"}}, "notes_on_the_results": {"doubts": ["This film has left the phase that it was cut from, so its values are those of what it became, and its energy for each area isn't that phase's surface energy. "]}, "run_times": ["a crystal's r²SCAN+rVV10 relaxation in VASP, with steps from PET-MAD, 10 runs (12 to 24 atoms): 274 to 1,537 s each on 16 vCPUs (AMD EPYC, Intel Xeon).", "a search of the faces with the learned potential PET-MAD, 5 runs (12 to 16 atoms): 66 to 185 s each on 16 vCPUs (AMD EPYC, Intel Xeon).", "a film's r²SCAN+rVV10 relaxation in VASP, with steps from PET-MAD, 4 runs (12 to 16 atoms): 187 to 725 s each on 8 vCPUs (AMD EPYC, Intel Xeon).", "relaxations with the learned potential PET-MAD (16 atoms): 32 s on 8 vCPUs (Intel Xeon).", "a film's single points in VASP, in r²SCAN+rVV10, r²SCAN, PBEsol and the LDA, with Bader's charges by critic2, 2 runs (12 to 16 atoms): 195 to 279 s each on 8 vCPUs (AMD EPYC).", "a film's one-shot HSE06 single point in VASP, after one in r²SCAN+rVV10, 2 runs (12 to 16 atoms): 84 to 125 s each on 16 vCPUs (AMD EPYC).", "a film's HSE06 single point in VASP, after one in r²SCAN+rVV10, 2 runs (12 to 16 atoms): 277 to 386 s each on 16 vCPUs (AMD EPYC, Intel Xeon).", "a crystal's single points in VASP, in r²SCAN+rVV10, r²SCAN, PBEsol and the LDA, with Bader's charges by critic2 (12 atoms): 151 s on 8 vCPUs (AMD EPYC).", "a crystal's one-shot HSE06 single point in VASP, after one in r²SCAN+rVV10, 3 runs (12 atoms): 97 to 197 s each on 8 vCPUs (AMD EPYC).", "a crystal's HSE06 single point in VASP, after one in r²SCAN+rVV10 (12 atoms): 714 s on 16 vCPUs (AMD EPYC).", "a crystal's single points in VASP, in r²SCAN+rVV10, r²SCAN, PBEsol and the LDA, with Bader's charges by critic2, 2 runs (12 atoms): 155 to 179 s each on 16 vCPUs (AMD EPYC).", "a crystal's HSE06 single point in VASP, after one in r²SCAN+rVV10, 2 runs (12 atoms): 952 to 1,148 s each on 32 vCPUs (AMD EPYC).", "a crystal's r²SCAN+rVV10 relaxation in VASP, with steps from PET-MAD, 2 runs (12 atoms): 330 to 446 s each on 8 vCPUs (Intel Xeon).", "a molecule's r²SCAN+rVV10 relaxation in VASP, and its single points in the other functionals, 2 runs (2 to 3 atoms): 457 to 496 s each on 16 vCPUs (AMD EPYC)."]}